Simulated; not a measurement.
{"formula": "Mn5O8", "space_group": "C2/m", "property": "a calculation that gave no result", "of": {"calculation": "magnetocrystalline anisotropy", "settings": {"functional": "r2SCAN", "self-consistent": false}}, "method": {"name": "magnetocrystalline anisotropy, for the crystal as relaxed in r²SCAN+U (U = 1.7 eV on Mn)", "program": "dft"}, "notes": ["The remaining notes are on the crystal's structure and ground state.", "In our tests on oxides, the gap in r²SCAN with a U missed measured ones by 0.5 eV on average, and was about as often too wide as too narrow.", "r²SCAN+U can choose the wrong magnetic order, or give one to a crystal that really has none."], "structure": {"cell": {"a": 10.357, "b": 5.731, "c": 4.876, "beta": 109.27}, "sites": [["Mn", "2a", 0, 0, 0], ["Mn", "4h", 0, 0.2595, 0.5], ["Mn", "4i", 0.2809, 0, 0.8439], ["O", "4i", 0.1026, 0, 0.4072], ["O", "4i", 0.3944, 0, 0.5644], ["O", "8j", 0.1097, 0.2252, 0.8941]], "relaxed_in": "r²SCAN+U (U = 1.7 eV on Mn)", "starting_structure": "a measured one from the Crystallography Open Database"}, "ground_state": {"method": "r²SCAN+U", "program": "dft", "energy_above_hull_meV_per_atom": 0, "magnetic_order": "antiferromagnetic", "kind_of_order_is_decided_in_this_method": false}, "notes_on_the_results": {"notes": ["The anisotropy is not settled, since the spins' response to spin–orbit coupling comes out unstable. An unstable response may be the method's fault, or the calculated collinear order may be no minimum."]}, "run_times": {"this_calculation": ["r²SCAN single point with force-theorem magnetic anisotropy, stopped by an error, 3 runs (26 atoms, 36 k-points, spin-polarised): 23 to 53 s each on 16 vCPUs, summing to 1.9 min."]}}